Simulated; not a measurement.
{"formula": "Rb2BaCr3F12", "space_group": "R-3m", "property": "magnetic ground state among collinear orders", "method": {"name": "r²SCAN+U (U = 1 eV on Cr)", "program": "dft", "known_error": "On oxides and halides with a U in our tests, it told rightly whether a magnet has a net moment or is an antiferromagnet in 158 of 184, missed measured ordered moments by 0.3 μB on average, and gave an order to 10 of 11 that really have none. Its competing phases and elements may have used any of our builds. Put on one zero, their energies agreed within 0.13 meV per atom in nine of ten, but about one magnetic run in fifty ended in another state."}, "notes": ["The moments are spins alone, and a site's is that within a sphere whose radius is about 0.4 of its atom's shortest bond.", "The polarisation is averaged over about 0.1 eV."], "caution": "Some of these results are doubtful; see the notes after them.", "values": {"magnetic_order": "ferromagnetic", "kind_of_order_is_decided_in_this_method": false, "net_moment_μB_per_formula_unit": 10.0, "magnetisation_T": 0.4, "site_moments_μB": {"Cr": 2.66}, "spin_polarisation_at_fermi_level_percent": 100, "whole_band_gap_of_the_insulating_spin_eV": 7.41, "list_of_orders": [{"order": "parallel spins", "energy_meV_per_magnetic_atom": 0}, {"order": "spins opposed in none of the Cr–Cr pairs at 3.78 Å, all at 6.21 Å and none at 6.55 Å", "energy_meV_per_magnetic_atom": 0.1}, {"order": "spins opposed in 1/3 of the Cr–Cr pairs at 3.78 Å, 1/3 at 6.21 Å and 2/3 at 6.55 Å", "energy_meV_per_magnetic_atom": 28}, {"order": "spins opposed in 2/3 of the Cr–Cr pairs at 3.78 Å, 1/3 at 6.21 Å and 2/3 at 6.55 Å", "energy_meV_per_magnetic_atom": 47}]}, "structure": {"cell": {"a": 7.564, "c": 17.456}, "sites": [["Rb", "6c", 0, 0, 0.3868], ["Ba", "3a", 0, 0, 0], ["Cr", "9d", 0.5, 0, 0.5], ["F", "18h", 0.1242, 0.8758, 0.1477], ["F", "18h", 0.1457, 0.8543, 0.7253]], "relaxed_in": "r²SCAN+U (U = 1 eV on Cr)", "starting_structure": "a calculated one from the Alexandria database"}, "ground_state": {"method": "r²SCAN+U", "program": "dft", "energy_above_hull_meV_per_atom": 32}, "notes_on_the_results": {"notes": ["By their coarse meshes of k-points, the list's energies can be several meV off.", "The lowest calculated mixture of competing phases rests on the fitted energy of Cr, with which that metal's compounds are usually off by 0.1 eV for each of its atoms, and seldom by over 0.3. Alloys and other metal-rich compounds of Cr are left out in r²SCAN+U, and one of them might lower the mixture.", "The magnetic order is undecided, since the lowest states are too close to rank with confidence. One of them has opposed spins and no net moment, and the values are for another. The pairs that F bridges at over 140° are Cr–F–Cr at 3.78 Å (143°).", "This is the lowest state found from eight collinear starts. The list's distances and energies, per Cr, are from rougher runs with fewer k-points, on the structure relaxed from parallel spins. With the full k-points, and relaxed only where that promised a gain, the best other state lies 0.1 meV per Cr higher. The list leaves out further states, from +47 up.", "The electrons with a U may settle in several states, and this is the lowest that a search found in this cell.", "The ground state's Fermi level lies about 0.2 eV above a gap of about 2.2 eV, with 1 electron between them for every 18 atoms. It is a half-metal, with its gap in the minority spin.", "The crystal comes out as a metal with its U, which suits insulators: a U favours moments, and an order of charges or orbitals that would open a gap can be missed."]}}